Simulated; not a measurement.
{"formula": "Hf2FeIr", "space_group": "P4/mmm", "property": "optical response and colour of a metal", "method": {"name": "r²SCAN", "program": "dft", "known_error": "In our tests on 21 metals, its reflectance near 633 nm missed the measured one by 4 percentage points in the median, but by 19 to 28 in copper, TiN and AuAl₂, and in an earlier test by 38 in VN."}, "notes": ["The spectrum is that of independent particles, without local fields or spin–orbit coupling. The free electrons' damping isn't calculated, but taken as 0.1 eV. The transitions between bands are smeared by 0.1 eV, and their lifetimes, which would smooth peaks and dips, are left out.", "A reflectance is a flat surface's at normal incidence, and the colour is that of its mirror reflection in daylight. They and ε are means over polarisations. The film is free-standing and has that mean ε, and the sunlight is AM1.5G. The sphere is far smaller than the wavelength, and a value for a range is a mean over photon energy. The dip is the lowest clear local minimum from 390 to 750 nm, and its place is only rough.", "These are the figures of the magnetic order that is given, and can change much with that order. The plasma energy and colour can be far off if the moments are false.", "The lowest plasmon is taken as the first energy at which ε₁ rises through zero with an ε₂ under 2, or under 5 if that zero is sharp. The strongest peak of energy loss can lie far higher. Over 8 eV ε₁ often grazes zero, so the plasmon can be many eV wide, and another zero could have counted. Its energy hasn't been tested against measurement.", "The remaining notes are on the crystal's structure and ground state.", "r²SCAN puts the magnetic metals Cr, Fe and Co too low in energy beside many of their compounds, so one that has been made can seem unstable, most of all where that element is among its competing phases.", "r²SCAN can give a metal moments that are too large, or that the real one lacks, and can choose the wrong order."], "caution": "The crystal's structure or ground state is in some doubt; see the notes after the results.", "values": {"unscreened_plasma_energy_of_free_electrons_eV": 4.7, "least_unscreened_plasma_energy_over_polarisations_eV": 4.45, "polarisation_of_plasmon_and_onset": "none, as they are those of the mean ε", "lowest_plasmon_eV": 15.6, "interband_onset_eV": null, "reflectance_percent": {"450 nm": 46, "550 nm": 46, "633 nm": 48, "650 nm": 48}, "permittivity_at_633_nm": {"ε1": 4.6, "ε2": 18}, "dip_in_reflectance": {"wavelength_nm": 510, "reflectance_percent": 44}, "interband_ε2": {"0.5 eV": 48, "0.75 eV": 33, "1 eV": 25, "1.25 eV": 20, "1.5 eV": 17, "2 eV": 17, "3 eV": 16, "5 eV": 11}, "colour_CIELAB": {"L*": 74, "a*": 3, "b*": 1, "C*": 3}, "sunlight_absorbed_by_an_opaque_piece_percent": 46, "daylight_through_a_10_nm_film_percent": 28, "width_of_hyperbolic_range_eV": 0.0, "absorption_of_a_small_sphere_in_water_um2_per_um3": {"400 to 700 nm": 13, "700 to 1350 nm": 6.7}, "mean_interband_ε2_from_800_to_2500_nm": 27}, "structure": {"cell": {"a": 3.201, "c": 6.466}, "sites": [["Hf", "2g", 0, 0, 0.2392], ["Fe", "1c", 0.5, 0.5, 0], ["Ir", "1d", 0.5, 0.5, 0.5]], "relaxed_in": "r²SCAN", "starting_structure": "a calculated one from the Open Quantum Materials Database"}, "ground_state": {"method": "r²SCAN", "program": "dft", "energy_above_hull_meV_per_atom": 54, "magnetic_order": "ferromagnetic"}, "notes_on_the_results": {"notes": ["The free electrons' plasma energy is 4.70 eV (4.8 across c and 4.4 along c). The mean ε₁ first rises through zero at 1.48 eV, but with an ε₂ of 18 that is too damped to count as a plasmon. The lowest zero that is sharp, or has little loss, is the plasmon at 15.60 eV.", "The mean ε₂ of the transitions between bands is already over 1 at 0.3 eV, the lowest energy that is looked at, so no onset is given. A clear window, in which it stays under 1 just above the plasmon, is looked for only where the plasmon lies under 5 eV.", "The absorption of a small sphere of it in water has no strong, clear peak between 0.5 and 5 eV, but rises to 41 μm² per μm³ by 5 eV. The sphere's plasmon needs ε₁ near −3.5 and a small ε₂.", "From 4.23 eV to 4.62 eV, ε₁ is negative for one polarisation and positive for another, and that is the widest of several such stretches. But to count as hyperbolic it has to be larger in size than ε₂ in both, and no such range is 0.05 eV wide. Within that stretch it comes nearest at 4.52 eV, where ε is −0.97 + 12i across c and 0.98 + 11i along c.", "The remaining notes are on the crystal's structure and ground state.", "Another structure of this formula, one from the Materials Project in space group Fm-3m, lies 38 meV per atom below the crystal."]}, "run_times": {"this_property": ["r²SCAN single point with independent-particle optics (4 atoms, 3,600 k-points, 1,800-point k-mesh for the optics, 87 bands, k·p interpolation between the k-points, spin-polarised): 2.0 min on 4 vCPUs (AMD EPYC)."]}}